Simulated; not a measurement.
{"formula": "AgMn2InTe4", "space_group": "I-42m", "property": "magnetic ground state among collinear orders", "method": {"name": "r²SCAN+rVV10", "program": "dft", "known_error": "On insulators without a U in our tests, it told rightly whether a magnet has a net moment or is an antiferromagnet in 124 of 135, missed measured ordered moments by 0.4 μB on average, and gave an order to 9 of 22 that really have none. Its competing phases and elements may have used one too. Put on one zero, their energies agreed within 0.13 meV per atom in nine of ten, but about one magnetic run in fifty ended in another state."}, "notes": ["The moments are spins alone, and a site's is that within a sphere whose radius is about 0.4 of its atom's shortest bond.", "The values with spin–orbit coupling rest on a further run, with no atom moved and the spins started along c. All the others leave it out.", "Without a U, the gap in r²SCAN+rVV10 of a compound with moments on an open d shell can be several times too narrow.", "With spin–orbit coupling a gap in r²SCAN+rVV10 is usually too narrow, so it needn't be nearer the real one than the gap without."], "caution": "Some of these results are doubtful; see the notes after them.", "structure": {"cell": {"a": 6.384, "c": 12.572}, "sites": [["Ag", "2a", 0, 0, 0], ["Mn", "4d", 0, 0.5, 0.25], ["In", "2b", 0, 0, 0.5], ["Te", "8i", 0.2485, 0.2485, 0.1302]], "relaxed_in": "r²SCAN+rVV10", "starting_structure": "a calculated one from the Materials Project"}, "values": {"magnetic_order": "antiferromagnetic", "kind_of_order_is_decided_in_this_method": true, "net_moment_μB_per_formula_unit": 0.0, "site_moments_μB": {"Mn": [4.32, -4.32]}, "with_spin_orbit": {"sizes_of_spin_moments_μB": {"Mn": 4.32}}, "without_it_on_the_same_k_points": {"sizes_of_spin_moments_μB": {"Mn": 4.32}}, "list_of_orders": [{"order": "the ground state's order (spins opposed in all of the Mn–Mn pairs at 4.54 Å and all at 6.29 Å)", "energy_meV_per_magnetic_atom": -64}, {"order": "spins opposed in all of the Mn–Mn pairs at 4.54 Å and none at 6.29 Å", "energy_meV_per_magnetic_atom": -58}, {"order": "spins opposed in half of the Mn–Mn pairs at 4.54 Å and none at 6.29 Å", "energy_meV_per_magnetic_atom": -40}, {"order": "spins opposed in half of the Mn–Mn pairs at 4.54 Å and half at 6.29 Å", "energy_meV_per_magnetic_atom": -38}, {"order": "parallel spins", "energy_meV_per_magnetic_atom": 0}]}, "ground_state": {"method": "r²SCAN+rVV10", "program": "dft", "energy_above_hull_meV_per_atom": 14}, "notes_on_the_results": {"notes": ["By their coarse meshes of k-points, the list's energies can be several meV off.", "Spins are opposed in all of the Mn–Mn pairs at 4.51 Å and in all at 6.29 Å. The spins form alternating (101) layers, 2.8 Å apart.", "This is the lowest state found from seven collinear starts. The list's distances and energies, per Mn, are from rougher runs with fewer k-points, on the structure relaxed from parallel spins. With the two compared states relaxed and with the full k-points, this state lies 67 meV per Mn below parallel spins. The list leaves out further states, from −31 up."]}}